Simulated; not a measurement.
{"material": "amorphous Si₀.₆Ga₀.₄O₁.₈ on Si", "family": "amorphous insulators on silicon, germanium and other cubic channels", "design": {"channel": "Si", "host": "Si", "guest": "Ga", "share": 0.4, "nitrogen": 0}, "what": "one periodic stack of amorphous Si₀.₆Ga₀.₄O₁.₈ and Si(001), with two interfaces", "formula": "Ga18O97Si115", "method": "A stack is periodic, with two abrupt interfaces on Si(001), and has no native oxide, interlayer, hydrogen or fixed charge. The insulator has just enough extra anions to take the electrons of the faces' cut bonds. The insulator was melted and quenched between the faces by the learned potential PET-MAD, with every mass set to 25 u, under restraints that keep the channel whole, its back bonds free of anions, the anions apart and the film unpolarised. Then r²SCAN relaxed it for up to about eight steps at one k-point, with the channel's inner planes held, and lined up the two sides by the potentials at their atoms. The insulator's edges are medians over 6 cells of the glass alone, which PET-MAD quenched and r²SCAN relaxed. They are from PBE0 with 1/ε∞ of exact exchange, in one snapshot of PET-MAD's zero-point and 300 K vibrations. The channel's edges are HSE06's at r²SCAN's lattice, with the valence edge raised as spin–orbit coupling raises r²SCAN's. The code is our DFT code, but for the channel's lattice and spin–orbit shift and the glass's ε∞, which are VASP's.", "check_against_measurements": {"summary": "This method failed its check, against internal photoemission from one group on 12 channels and photoemission from seven groups on silicon. Between channels, a change in the insulator's conduction edge over the channel's valence edge was 0.68 eV off (root mean square), where 0.5 was allowed and predicting no change gives 0.70. A change of insulator was 0.69 eV off for electrons, against 0.64, and 0.87 for holes, against 0.92. Without silica, both were about twice as far off as predicting no change. Against internal photoemission, the conduction edges of insulators other than silica lay 0.5 eV too low on silicon, on average, and 0.5 eV too high on germanium. Barriers for holes were 0.7 eV too high on average, and Al₂O₃'s and HfO₂'s on silicon 0.9 to 2.3 eV too high. Nine of the alloy channels weren't compared, SiGe among them. The channel's gap, which the barrier for electrons subtracts, is unchecked, as are the density, the permittivity and the bonds.", "properties": {}}, "caveats": ["The potential feels no long-range field, and it sets where the ions near the interface end up, and so the interface's dipole. Melting eight pairs again in r²SCAN moved their mean barriers by up to 0.7 eV, and the standard errors leave that out.", "A stack has a gap if r²SCAN gives it over 0.3 eV at its one k-point. The others are averaged in, and the mean is unsound if they are the majority.", "By our own rule, a cell is partly crystallised if its cations' strongest Bragg peak is over half a perfect crystal's. Glassy ones have 0.15 to 0.4 of it, and some lie between.", "The hybrid's gaps of these glasses can miss those of real films by about 2 eV either way. Silica's is 9.9 eV against a measured 8.9 (Afanas'ev and Stesmans, 2000)."], "against_photoemission": "This very pair wasn't compared. In the check's Si₀.₆Hf₀.₄O₂ on Si, the insulator's conduction edge over the channel's valence edge is 0.28 eV above one group's measured value, and the barrier for holes is 1.22 eV above one group's measured value. In the check's SiO₂ on Si, the insulator's conduction edge over the channel's valence edge is 0.11 eV below the median of 3 series of measurements (whose values span 0.2 eV), and the barrier for holes is 1.13 eV above the median of 5 series of measurements (whose values span 0.5 eV). This design may miss by another amount.", "this_stack": {"electron_barrier_ev": 1.849, "hole_barrier_ev": 4.346, "r2scan_gap_at_one_k_point_ev": 0.393}, "mean_of_all_stacks": {"electron_barrier_ev": 1.903, "hole_barrier_ev": 4.294, "percent_with_a_gap": 50.0}, "partly_crystallised": false, "strongest_bragg_peak_of_the_cations": 0.194, "mean_atom_of_the_channel_faces": {"bonds_to_insulator_anions": 2.062, "bonds_to_insulator_cations": 0.0, "bonds_along_the_face": 0.0, "share_with_under_four_bonds": 0.0}, "largest_force_left_ev_angstrom": 0.061, "quench_ps": 13.8, "structure_from_learned_potential": {"lattice_angstrom": [[10.88, 0.0, 0.0], [0.0, 10.88, 0.0], [0.0, 0.0, 32.574]], "sites_fractional": [["Si", 0.9853, 0.9777, 0.4171], ["Si", 0.2737, 0.2648, 0.4239], ["Si", 0.0267, 0.5157, 0.4181], ["Si", 0.2332, 0.7226, 0.4198], ["Si", 0.5505, 0.0213, 0.4426], ["Si", 0.7311, 0.2368, 0.4152], ["Si", 0.4749, 0.4805, 0.4139], ["Si", 0.7782, 0.772, 0.4143], ["Si", 0.1297, 0.3671, 0.378], ["Si", 0.3828, 0.1152, 0.3827], ["Si", 0.1304, 0.8712, 0.3774], ["Si", 0.3713, 0.625, 0.374], ["Si", 0.6216, 0.3741, 0.374], ["Si", 0.8742, 0.1215, 0.3763], ["Si", 0.6195, 0.8841, 0.3799], ["Si", 0.881, 0.6215, 0.3759], ["Si", 0.9999, 0.2487, 0.3353], ["Si", 0.2541, 0.0022, 0.3369], ["Si", 0.003, 0.7506, 0.3342], ["Si", 0.2476, 0.4963, 0.3338], ["Si", 0.4939, 0.2438, 0.3354], ["Si", 0.7465, 0.999, 0.3346], ["Si", 0.5016, 0.7537, 0.3356], ["Si", 0.7504, 0.5005, 0.3345], ["Si", 0.125, 0.125, 0.2922], ["Si", 0.375, 0.375, 0.2922], ["Si", 0.125, 0.625, 0.2922], ["Si", 0.375, 0.875, 0.2922], ["Si", 0.625, 0.125, 0.2922], ["Si", 0.875, 0.375, 0.2922], ["Si", 0.625, 0.625, 0.2922], ["Si", 0.875, 0.875, 0.2922], ["Si", 0.0, 0.0, 0.2505], ["Si", 0.25, 0.25, 0.2505], ["Si", 0.0, 0.5, 0.2505], ["Si", 0.25, 0.75, 0.2505], ["Si", 0.5, 0.0, 0.2505], ["Si", 0.75, 0.25, 0.2505], ["Si", 0.5, 0.5, 0.2505], ["Si", 0.75, 0.75, 0.2505], ["Si", 0.125, 0.375, 0.2087], ["Si", 0.375, 0.125, 0.2087], ["Si", 0.125, 0.875, 0.2087], ["Si", 0.375, 0.625, 0.2087], ["Si", 0.625, 0.375, 0.2087], ["Si", 0.875, 0.125, 0.2087], ["Si", 0.625, 0.875, 0.2087], ["Si", 0.875, 0.625, 0.2087], ["Si", 0.0, 0.25, 0.167], ["Si", 0.25, 0.0, 0.167], ["Si", 0.0, 0.75, 0.167], ["Si", 0.25, 0.5, 0.167], ["Si", 0.5, 0.25, 0.167], ["Si", 0.75, 0.0, 0.167], ["Si", 0.5, 0.75, 0.167], ["Si", 0.75, 0.5, 0.167], ["Si", 0.125, 0.125, 0.1252], ["Si", 0.375, 0.375, 0.1252], ["Si", 0.125, 0.625, 0.1252], ["Si", 0.375, 0.875, 0.1252], ["Si", 0.625, 0.125, 0.1252], ["Si", 0.875, 0.375, 0.1252], ["Si", 0.625, 0.625, 0.1252], ["Si", 0.875, 0.875, 0.1252], ["Si", 0.9964, 0.0003, 0.0817], ["Si", 0.2497, 0.253, 0.0839], ["Si", 0.0017, 0.4959, 0.084], ["Si", 0.2495, 0.7547, 0.0844], ["Si", 0.4981, 0.999, 0.0839], ["Si", 0.7517, 0.2502, 0.0821], ["Si", 0.5043, 0.4952, 0.0834], ["Si", 0.7479, 0.7556, 0.0839], ["Si", 0.1269, 0.3743, 0.0403], ["Si", 0.3763, 0.128, 0.0437], ["Si", 0.1284, 0.8781, 0.0408], ["Si", 0.3799, 0.6294, 0.0463], ["Si", 0.6317, 0.3762, 0.0389], ["Si", 0.8687, 0.1227, 0.038], ["Si", 0.6201, 0.8772, 0.041], ["Si", 0.877, 0.6277, 0.046], ["Si", 0.0151, 0.2319, 0.9987], ["Si", 0.2305, 0.0303, 0.0015], ["Si", 0.0252, 0.7237, 0.0042], ["Si", 0.2428, 0.5271, 0.0048], ["Si", 0.5181, 0.2295, 0.0009], ["Si", 0.7182, 0.0165, 0.9961], ["Si", 0.5147, 0.7288, 0.001], ["Si", 0.7368, 0.5335, 0.0009], ["Si", 0.6395, 0.7047, 0.6422], ["Si", 0.1518, 0.1575, 0.8522], ["O", 0.823, 0.9402, 0.8757], ["O", 0.8178, 0.2569, 0.6598], ["Ga", 0.3828, 0.5463, 0.8599], ["Si", 0.1421, 0.3209, 0.5986], ["O", 0.1961, 0.4417, 0.6223], ["O", 0.735, 0.4494, 0.6057], ["O", 0.9586, 0.4666, 0.7441], ["Si", 0.066, 0.0595, 0.7679], ["O", 0.4123, 0.2972, 0.7627], ["O", 0.374, 0.3761, 0.4281], ["O", 0.941, 0.1211, 0.7511], ["O", 0.6145, 0.1538, 0.6268], ["O", 0.2841, 0.2108, 0.8325], ["O", 0.9075, 0.4939, 0.6625], ["Si", 0.4923, 0.4193, 0.7735], ["Si", 0.936, 0.3418, 0.6548], ["O", 0.3989, 0.445, 0.6619], ["O", 0.8773, 0.0318, 0.5135], ["O", 0.0487, 0.0344, 0.4583], ["O", 0.4974, 0.503, 0.732], ["O", 0.47, 0.6648, 0.8849], ["Si", 0.0771, 0.5887, 0.8632], ["Ga", 0.9825, 0.3659, 0.8121], ["O", 0.4437, 0.0523, 0.4772], ["Ga", 0.8655, 0.5673, 0.7134], ["Si", 0.3144, 0.0178, 0.9093], ["O", 0.221, 0.572, 0.8671], ["O", 0.3955, 0.3492, 0.5193], ["O", 0.1165, 0.1228, 0.9929], ["O", 0.8607, 0.9597, 0.661], ["O", 0.6856, 0.1363, 0.7895], ["Si", 0.0823, 0.8017, 0.731], ["Si", 0.8979, 0.3566, 0.4843], ["O", 0.6246, 0.6304, 0.9917], ["O", 0.6337, 0.3779, 0.7814], ["O", 0.3223, 0.1365, 0.5415], ["O", 0.0267, 0.7275, 0.8682], ["O", 0.0538, 0.912, 0.7627], ["O", 0.9613, 0.7519, 0.9612], ["Si", 0.8102, 0.7697, 0.7551], ["Si", 0.5279, 0.4653, 0.685], ["Si", 0.0798, 0.397, 0.7263], ["Si", 0.6905, 0.2702, 0.8111], ["O", 0.5977, 0.2626, 0.8503], ["O", 0.9462, 0.8711, 0.5766], ["O", 0.8242, 0.7713, 0.8032], ["O", 0.2966, 0.7622, 0.4621], ["Ga", 0.8857, 0.8, 0.8529], ["O", 0.8833, 0.8723, 0.4292], ["O", 0.1333, 0.6231, 0.9942], ["Ga", 0.8519, 0.5611, 0.609], ["Si", 0.3422, 0.3715, 0.9377], ["O", 0.6033, 0.3361, 0.6836], ["O", 0.0556, 0.7253, 0.6186], ["O", 0.7941, 0.7053, 0.6374], ["Si", 0.5295, 0.6562, 0.5532], ["O", 0.9933, 0.3336, 0.609], ["O", 0.2931, 0.9975, 0.9583], ["O", 0.0336, 0.304, 0.6903], ["O", 0.8094, 0.5096, 0.9589], ["Si", 0.0079, 0.0951, 0.5023], ["O", 0.9825, 0.4587, 0.4613], ["O", 0.1274, 0.6202, 0.4308], ["O", 0.6169, 0.1247, 0.9851], ["O", 0.4179, 0.1188, 0.9004], ["O", 0.9833, 0.2396, 0.4955], ["Si", 0.74, 0.875, 0.9105], ["Ga", 0.7054, 0.3953, 0.555], ["O", 0.5593, 0.7515, 0.5171], ["O", 0.9447, 0.7305, 0.7306], ["O", 0.6016, 0.8299, 0.665], ["O", 0.0896, 0.8445, 0.6827], ["Ga", 0.7822, 0.077, 0.751], ["O", 0.7549, 0.0206, 0.5814], ["O", 0.738, 0.653, 0.735], ["Ga", 0.2015, 0.0536, 0.5827], ["O", 0.603, 0.5801, 0.666], ["O", 0.9272, 0.6216, 0.5642], ["O", 0.6371, 0.9335, 0.4717], ["O", 0.1303, 0.741, 0.5379], ["O", 0.1842, 0.065, 0.8892], ["O", 0.0654, 0.2797, 0.8629], ["O", 0.4525, 0.7729, 0.9587], ["Ga", 0.2835, 0.7611, 0.5174], ["O", 0.3827, 0.6284, 0.54], ["O", 0.6832, 0.1039, 0.7009], ["O", 0.6301, 0.1451, 0.4357], ["Ga", 0.7103, 0.9411, 0.682], ["Si", 0.2634, 0.5059, 0.6612], ["Ga", 0.0577, 0.3516, 0.9158], ["Si", 0.8372, 0.9422, 0.55], ["O", 0.8318, 0.3076, 0.8211], ["O", 0.7608, 0.9408, 0.9555], ["O", 0.5147, 0.5419, 0.457], ["O", 0.5324, 0.0359, 0.5573], ["O", 0.5825, 0.5189, 0.5417], ["O", 0.7577, 0.9037, 0.7388], ["O", 0.4318, 0.4953, 0.8104], ["O", 0.1894, 0.1904, 0.6149], ["Si", 0.0196, 0.7345, 0.5686], ["Si", 0.4186, 0.0264, 0.5257], ["O", 0.0743, 0.0874, 0.8175], ["O", 0.7945, 0.3133, 0.4516], ["O", 0.1203, 0.3357, 0.7712], ["O", 0.7261, 0.7147, 0.4576], ["O", 0.3452, 0.9041, 0.5353], ["Si", 0.6766, 0.2179, 0.6665], ["Si", 0.4671, 0.7925, 0.9085], ["O", 0.5937, 0.8707, 0.9031], ["O", 0.5704, 0.7016, 0.5976], ["O", 0.2307, 0.2405, 0.472], ["O", 0.2109, 0.3075, 0.9339], ["Ga", 0.8954, 0.6267, 0.9307], ["Ga", 0.4504, 0.4926, 0.5043], ["Si", 0.275, 0.2669, 0.5193], ["O", 0.7889, 0.7295, 0.9021], ["O", 0.7734, 0.8253, 0.5289], ["Ga", 0.2037, 0.7927, 0.6418], ["O", 0.3211, 0.4989, 0.963], ["O", 0.0151, 0.5187, 0.9063], ["O", 0.4015, 0.3933, 0.8918], ["O", 0.8347, 0.4189, 0.5224], ["Ga", 0.4413, 0.2406, 0.8639], ["O", 0.1963, 0.1056, 0.7494], ["O", 0.1903, 0.4741, 0.7047], ["Ga", 0.94, 0.8321, 0.643], ["Si", 0.6401, 0.1178, 0.5783], ["O", 0.6581, 0.2377, 0.5514], ["O", 0.3554, 0.8821, 0.8938], ["Ga", 0.3672, 0.7408, 0.7362], ["O", 0.9641, 0.2849, 0.956], ["Ga", 0.2673, 0.2357, 0.7742], ["O", 0.0966, 0.0624, 0.5394], ["O", 0.4426, 0.2936, 0.9639], ["O", 0.2437, 0.9245, 0.6135], ["Si", 0.675, 0.806, 0.4928], ["O", 0.0117, 0.5218, 0.8255], ["O", 0.2815, 0.6537, 0.6572], ["O", 0.195, 0.721, 0.7451], ["O", 0.1721, 0.3281, 0.5493]]}, "structure_after_r2scan": {"lattice_angstrom": [[10.88, 0.0, 0.0], [0.0, 10.88, 0.0], [0.0, 0.0, 32.574]], "sites_fractional": [["Si", 0.9843, 0.9795, 0.4159], ["Si", 0.2727, 0.2691, 0.4229], ["Si", 0.0264, 0.5136, 0.4175], ["Si", 0.2311, 0.7217, 0.4193], ["Si", 0.5667, 0.0096, 0.4433], ["Si", 0.7313, 0.2343, 0.4137], ["Si", 0.4756, 0.4824, 0.4131], ["Si", 0.7807, 0.7705, 0.4153], ["Si", 0.1289, 0.3669, 0.3761], ["Si", 0.3698, 0.1251, 0.3775], ["Si", 0.129, 0.8707, 0.3777], ["Si", 0.3703, 0.6258, 0.3742], ["Si", 0.6226, 0.3754, 0.3743], ["Si", 0.8741, 0.1213, 0.3755], ["Si", 0.6176, 0.8819, 0.3804], ["Si", 0.8796, 0.6197, 0.3756], ["Si", 0.999, 0.2474, 0.3345], ["Si", 0.2501, 0.998, 0.3356], ["Si", 0.0021, 0.7498, 0.3344], ["Si", 0.2489, 0.497, 0.3336], ["Si", 0.4965, 0.2466, 0.3349], ["Si", 0.7454, 0.9983, 0.335], ["Si", 0.4998, 0.7531, 0.3357], ["Si", 0.75, 0.4997, 0.334], ["Si", 0.125, 0.125, 0.2922], ["Si", 0.375, 0.375, 0.2922], ["Si", 0.125, 0.625, 0.2922], ["Si", 0.375, 0.875, 0.2922], ["Si", 0.625, 0.125, 0.2922], ["Si", 0.875, 0.375, 0.2922], ["Si", 0.625, 0.625, 0.2922], ["Si", 0.875, 0.875, 0.2922], ["Si", 0.0, 0.0, 0.2505], ["Si", 0.25, 0.25, 0.2505], ["Si", 0.0, 0.5, 0.2505], ["Si", 0.25, 0.75, 0.2505], ["Si", 0.5, 0.0, 0.2505], ["Si", 0.75, 0.25, 0.2505], ["Si", 0.5, 0.5, 0.2505], ["Si", 0.75, 0.75, 0.2505], ["Si", 0.125, 0.375, 0.2087], ["Si", 0.375, 0.125, 0.2087], ["Si", 0.125, 0.875, 0.2087], ["Si", 0.375, 0.625, 0.2087], ["Si", 0.625, 0.375, 0.2087], ["Si", 0.875, 0.125, 0.2087], ["Si", 0.625, 0.875, 0.2087], ["Si", 0.875, 0.625, 0.2087], ["Si", 0.0, 0.25, 0.167], ["Si", 0.25, 0.0, 0.167], ["Si", 0.0, 0.75, 0.167], ["Si", 0.25, 0.5, 0.167], ["Si", 0.5, 0.25, 0.167], ["Si", 0.75, 0.0, 0.167], ["Si", 0.5, 0.75, 0.167], ["Si", 0.75, 0.5, 0.167], ["Si", 0.125, 0.125, 0.1252], ["Si", 0.375, 0.375, 0.1252], ["Si", 0.125, 0.625, 0.1252], ["Si", 0.375, 0.875, 0.1252], ["Si", 0.625, 0.125, 0.1252], ["Si", 0.875, 0.375, 0.1252], ["Si", 0.625, 0.625, 0.1252], ["Si", 0.875, 0.875, 0.1252], ["Si", 0.9972, 0.9994, 0.0814], ["Si", 0.2508, 0.2517, 0.0837], ["Si", 0.0022, 0.4955, 0.0839], ["Si", 0.2499, 0.7541, 0.0841], ["Si", 0.4991, 0.9977, 0.0838], ["Si", 0.7521, 0.2489, 0.0818], ["Si", 0.5041, 0.4951, 0.0833], ["Si", 0.7495, 0.7537, 0.0837], ["Si", 0.1276, 0.3731, 0.0402], ["Si", 0.3761, 0.1253, 0.0431], ["Si", 0.128, 0.8764, 0.0398], ["Si", 0.3799, 0.6287, 0.0455], ["Si", 0.6302, 0.3742, 0.0386], ["Si", 0.8695, 0.1214, 0.0372], ["Si", 0.6214, 0.8753, 0.0406], ["Si", 0.8775, 0.6257, 0.0452], ["Si", 0.0173, 0.2309, 0.9987], ["Si", 0.2303, 0.0289, 0.0008], ["Si", 0.0259, 0.7209, 0.0033], ["Si", 0.2424, 0.5256, 0.0045], ["Si", 0.519, 0.2256, 0.0008], ["Si", 0.7186, 0.0145, 0.9959], ["Si", 0.517, 0.7268, 0.0008], ["Si", 0.736, 0.53, 0.0008], ["Si", 0.639, 0.7069, 0.6422], ["Si", 0.1556, 0.1573, 0.8519], ["O", 0.8255, 0.939, 0.8748], ["O", 0.8217, 0.2558, 0.6571], ["Ga", 0.3862, 0.541, 0.8609], ["Si", 0.1471, 0.3167, 0.5976], ["O", 0.2034, 0.4359, 0.6212], ["O", 0.7335, 0.4483, 0.6043], ["O", 0.9653, 0.4732, 0.742], ["Si", 0.0719, 0.0616, 0.7665], ["O", 0.4151, 0.2985, 0.7613], ["O", 0.3742, 0.3776, 0.4266], ["O", 0.9463, 0.1196, 0.7486], ["O", 0.6155, 0.1584, 0.6249], ["O", 0.2869, 0.2124, 0.832], ["O", 0.9082, 0.4932, 0.6607], ["Si", 0.4948, 0.4198, 0.773], ["Si", 0.9401, 0.3412, 0.6537], ["O", 0.4046, 0.4404, 0.6611], ["O", 0.883, 0.02, 0.5134], ["O", 0.0463, 0.0403, 0.4566], ["O", 0.5, 0.5048, 0.7316], ["O", 0.4721, 0.6628, 0.8838], ["Si", 0.0797, 0.5874, 0.8624], ["Ga", 0.9881, 0.3621, 0.814], ["O", 0.4513, 0.0385, 0.4745], ["Ga", 0.8706, 0.5704, 0.7117], ["Si", 0.3163, 0.0134, 0.9088], ["O", 0.2231, 0.564, 0.8657], ["O", 0.3954, 0.3524, 0.5158], ["O", 0.119, 0.1231, 0.9901], ["O", 0.8618, 0.9584, 0.6597], ["O", 0.6874, 0.1387, 0.7872], ["Si", 0.0884, 0.8039, 0.7299], ["Si", 0.8951, 0.3535, 0.484], ["O", 0.6253, 0.6278, 0.99], ["O", 0.6364, 0.3797, 0.7809], ["O", 0.3283, 0.1378, 0.5377], ["O", 0.0364, 0.7288, 0.8643], ["O", 0.063, 0.9137, 0.7616], ["O", 0.9608, 0.7487, 0.96], ["Si", 0.8163, 0.7719, 0.7542], ["Si", 0.5314, 0.4655, 0.685], ["Si", 0.0841, 0.3986, 0.7256], ["Si", 0.6931, 0.2709, 0.8102], ["O", 0.5992, 0.2616, 0.8487], ["O", 0.9512, 0.8706, 0.5784], ["O", 0.835, 0.7726, 0.8018], ["O", 0.2936, 0.7613, 0.4619], ["Ga", 0.8911, 0.7989, 0.853], ["O", 0.8844, 0.8725, 0.4284], ["O", 0.133, 0.6199, 0.9917], ["Ga", 0.8483, 0.5614, 0.6089], ["Si", 0.3446, 0.368, 0.9377], ["O", 0.611, 0.3387, 0.683], ["O", 0.0579, 0.7207, 0.6196], ["O", 0.7926, 0.7063, 0.6366], ["Si", 0.5287, 0.6589, 0.5532], ["O", 0.9989, 0.3306, 0.6081], ["O", 0.2935, 0.9945, 0.9575], ["O", 0.0359, 0.3055, 0.6897], ["O", 0.8066, 0.5039, 0.9581], ["Si", 0.0082, 0.0928, 0.502], ["O", 0.9838, 0.4491, 0.4595], ["O", 0.1258, 0.6183, 0.4302], ["O", 0.617, 0.1217, 0.9837], ["O", 0.4204, 0.1131, 0.8989], ["O", 0.9764, 0.237, 0.4986], ["Si", 0.7428, 0.8734, 0.9098], ["Ga", 0.7038, 0.3962, 0.5537], ["O", 0.561, 0.754, 0.5167], ["O", 0.9494, 0.7357, 0.7278], ["O", 0.6017, 0.8324, 0.6649], ["O", 0.0974, 0.849, 0.6817], ["Ga", 0.787, 0.0791, 0.75], ["O", 0.757, 0.0222, 0.5807], ["O", 0.7439, 0.6568, 0.7332], ["Ga", 0.2057, 0.0473, 0.5809], ["O", 0.6036, 0.5812, 0.6652], ["O", 0.9283, 0.6199, 0.5647], ["O", 0.6583, 0.9358, 0.4743], ["O", 0.1288, 0.7397, 0.5378], ["O", 0.1873, 0.0604, 0.8873], ["O", 0.067, 0.2781, 0.8625], ["O", 0.4558, 0.7709, 0.958], ["Ga", 0.2807, 0.7632, 0.5171], ["O", 0.3823, 0.6325, 0.5392], ["O", 0.6877, 0.1052, 0.6992], ["O", 0.628, 0.1403, 0.4321], ["Ga", 0.7131, 0.9412, 0.682], ["Si", 0.2695, 0.5023, 0.66], ["Ga", 0.0601, 0.353, 0.916], ["Si", 0.8411, 0.9385, 0.5516], ["O", 0.8353, 0.3061, 0.8192], ["O", 0.7609, 0.939, 0.9547], ["O", 0.5154, 0.5443, 0.4562], ["O", 0.5355, 0.0359, 0.5553], ["O", 0.5812, 0.5218, 0.5411], ["O", 0.7627, 0.9058, 0.7381], ["O", 0.4312, 0.4967, 0.8094], ["O", 0.1954, 0.1849, 0.6123], ["Si", 0.0214, 0.7318, 0.5699], ["Si", 0.422, 0.0252, 0.5235], ["O", 0.079, 0.0912, 0.8158], ["O", 0.7939, 0.3051, 0.4513], ["O", 0.1229, 0.3361, 0.7703], ["O", 0.7319, 0.7137, 0.459], ["O", 0.3434, 0.9067, 0.5343], ["Si", 0.6804, 0.2192, 0.6651], ["Si", 0.4702, 0.7899, 0.9081], ["O", 0.5971, 0.8662, 0.9011], ["O", 0.5693, 0.7048, 0.5974], ["O", 0.2292, 0.2409, 0.4703], ["O", 0.2147, 0.304, 0.9303], ["Ga", 0.8926, 0.6218, 0.9315], ["Ga", 0.4498, 0.4983, 0.5037], ["Si", 0.2768, 0.2678, 0.5175], ["O", 0.7944, 0.7276, 0.9004], ["O", 0.7771, 0.818, 0.5325], ["Ga", 0.209, 0.7881, 0.6418], ["O", 0.3207, 0.4948, 0.9625], ["O", 0.0147, 0.519, 0.9049], ["O", 0.4078, 0.3909, 0.8919], ["O", 0.8278, 0.4258, 0.5192], ["Ga", 0.4452, 0.2381, 0.8646], ["O", 0.2011, 0.1087, 0.7477], ["O", 0.1959, 0.4721, 0.7033], ["Ga", 0.9472, 0.8325, 0.6441], ["Si", 0.6419, 0.119, 0.577], ["O", 0.6606, 0.2372, 0.549], ["O", 0.3581, 0.8786, 0.8926], ["Ga", 0.3621, 0.7333, 0.7638], ["O", 0.967, 0.2861, 0.9557], ["Ga", 0.2706, 0.2372, 0.774], ["O", 0.104, 0.0593, 0.5369], ["O", 0.4442, 0.2876, 0.9628], ["O", 0.2434, 0.9156, 0.6105], ["Si", 0.6832, 0.8038, 0.495], ["O", 0.015, 0.5198, 0.8243], ["O", 0.2876, 0.6483, 0.6536], ["O", 0.1998, 0.7196, 0.7425], ["O", 0.1747, 0.3267, 0.548]]}, "definitions": "The barrier for holes is the channel's valence edge less the insulator's, and that for electrons is the insulator's conduction edge less the channel's. By our own rule, the glass's valence edge passes over one filled level for every 20 anions, which in oxides usually puts it 0.2 to 0.7 eV under the highest, and with nitrogen can put it further. Its conduction edge passes over up to as many empty levels that are spread over fewer than ten atoms.", "run_times": ["r²SCAN and HSE06 on the channel's crystal in our DFT code (8 atoms): 26 s on 16 vCPUs (Intel Xeon).", "melt, quench and vibrations of the glass with PET-MAD, 6 runs (112 atoms): 2,393 to 4,398 s each on 4 vCPUs (AMD EPYC).", "r²SCAN relaxation of the glass in our DFT code, 6 runs (112 atoms): 117 to 2,294 s each on 16 vCPUs (AMD EPYC, Intel Xeon).", "levels of the glass in our DFT code, once with HSE06 and twice with dielectric-dependent PBE0, 6 runs (112 atoms): 257 to 358 s each on 16 vCPUs (AMD EPYC).", "melt and quench of the insulator on the channel with PET-MAD, 10 runs (230 atoms): 650 to 1,259 s each on 16 vCPUs (AMD EPYC, Intel Xeon).", "r²SCAN relaxation of the stack in our DFT code, 10 runs (230 atoms): 175 to 527 s each on 16 vCPUs (AMD EPYC, Intel Xeon)."]}